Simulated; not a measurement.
{"property": "adsorption energy", "adsorbate": "Al(NEt2)3", "adsorbate_name": "tris(diethylamido)aluminium", "adsorbate_formula": "C12H30AlN3", "surface": "bare Cu(111)", "series": ["Adsorption of compounds of Al on bare Cu(111), changing the ligands", "Adsorption of Al(NEt2)3 on the metals, nitrides and oxides that meet in selective deposition, changing the surface"], "definition": "The energy of the slab with one adsorbate, less those of the relaxed clean slab and the free adsorbate, so that a negative one means binding. It has no zero-point, thermal or spin–orbit term.", "method": "Plane-wave PAW DFT, with a dipole correction and Gaussian smearing of 0.2 eV, extrapolated to none. r²SCAN+rVV10 relaxed the slabs at a cutoff of 570 eV with a shifted 2×2 mesh, and their energies are single points with a shifted 3×3 mesh. rev-vdW-DF2 and vdW-DF2 each relaxed the lowest structure and its references again, with no search of its own (so a looser form may be lower in it) and with the slab scaled to its own lattice, at 510 eV (570 for vdW-DF2). The free adsorbate is in a box, at Γ with 0.01 eV of smearing, relaxed from a conformer that the learned potential OrbMol chose. The DFT code's cutoffs are the middle of a smooth edge, and its single points have its search for lower electronic states. The slab's runs have no spin.", "slab": "The slab was cut from the bulk crystal, with 4 atomic layers. The lowest 2 are held at the bulk's places. Its pattern was then repeated in a wider cell. Its cell has 108 Cu, and one adsorbate on one side, which is 0.67 per nm².", "search": "The learned potential PET-MAD with D3 and another learned potential proposed poses from 240 starts and 48 further moves. DFT took a few steps in 10 trials, and went on to relax 3. The search was for the whole molecule, and didn't look for its reactions, whose products may lie much lower. Starts were put in contact, so a barrier may lie between the gas and a structure here.", "known_errors": "Against 16 measured energies of NH₃ and small organic molecules on Cu, Ag, Au and Pt, r²SCAN+rVV10 failed our check. It missed them by 0.22 eV on average (31% of their mean), always binding too strongly, and changes between like cases by 0.22 eV (42%). The other methods' errors in the energies were 11% in rev-vdW-DF2, 34% in vdW-DF2 and 55% in RPBE (4 cases). None of those adsorbates had Al. Against the RPA on its own structures, on Cu, Ru, Mo and TiN, r²SCAN+rVV10 bound molecules more strongly by 0.42 eV on average (44%, in 38 cases), and atoms and radicals by 0.45 eV (12%, in 17). rev-vdW-DF2 did so by 21% and 13%. In 70 random cases, two searches that were at least as thorough as this one differed by over 0.05 eV in five (by up to 1.2 eV, or about 50%), and in a sixth only one of them found a minimum with the molecule whole. So a lower structure is missed in a few per cent or more. In 25 cases, 1.3 to 2 times the area moved the energy by 0.02 eV on average (1%), and 0.19 at most. On ten metallic faces two more held layers moved CO's and O's energies by 0.06 eV on average (2%), and by 0.13 at most.", "notes": ["The energies count from a single molecule, but its vapour can be largely dimers or larger clusters, from which it would bind less strongly."], "adsorption_energy_eV": {"r²SCAN+rVV10": -2.14, "rev-vdW-DF2": -1.61, "vdW-DF2": -0.7}, "agreement": "The 3 functionals agree on the sign. They span 1.44 eV, or 67% of r²SCAN+rVV10's value.", "log10_of_the_desorption_rate_per_s": {"about": "Only an estimate, which takes the binding energy for the barrier. Its prefactor of 1e16 per second is assumed, and could be off by two or three powers of ten. Each 0.1 eV of error in the energy is about another, and r²SCAN+rVV10 mostly binds too strongly, so the true rate is probably higher, and may lie outside the range. A reaction may come first.", "150 °C": {"r²SCAN+rVV10": -9, "range_over_the_functionals": [-9, 8]}, "300 °C": {"r²SCAN+rVV10": -3, "range_over_the_functionals": [-3, 10]}}, "in_r²SCAN+rVV10": {"geometry": {"about": "A bond here is a distance within 0.4 Å of the sum of two covalent radii, or 0.3 Å with H.", "binding": "Its Al is bonded to 3 Cu of the surface; 2 of its N are each bonded to 1 Cu of the surface.", "bonds_to_the_surface": {"adsorbate Al (which had bonds to 3 N) to surface Cu": {"ang": [2.58, 2.64, 2.68], "bond_index_ICOBI": [0.33, 0.16, 0.14]}, "adsorbate N (which had bonds to 2 C and 1 Al) to surface Cu": {"ang": [2.17, 2.19], "bond_index_ICOBI": [0.18, 0.17]}}, "height_of_its_lowest_Al_over_the_outermost_Cu_ang": 2.32, "its_most_changed_bonds_free_and_adsorbed_ang": {"Al–N": [[1.789, 1.911], [1.789, 1.904], [1.784, 1.824]], "C–N": [[1.452, 1.48], [1.457, 1.485], [1.457, 1.481], [1.452, 1.473]], "C–H": [[1.094, 1.106], [1.091, 1.103], [1.102, 1.09], [1.102, 1.091]]}, "largest_move_in_the_slab_but_for_H_ang": {"Cu": 0.3}, "shortest_distance_to_its_periodic_images_ang": 4.34}, "parts_of_the_energy_eV": {"straining_the_slab": 0.33, "straining_the_adsorbate": 1.7, "between_its_periodic_images_without_the_slab": -0.02, "joining_the_two_in_those_shapes": -4.15}, "rVV10's_term_within_the_whole_eV": -1.25, "bader_charges_e": {"net_on_the_adsorbate's_atoms": 0.16, "at_its_closest_bonds_before_and_after": {"adsorbate Al (which had bonds to 3 N)": [2.46, 2.4], "adsorbate N (which had bonds to 2 C and 1 Al)": [-1.51, -1.36], "surface Cu": [-0.03, -0.37]}}, "dipole_of_the_free_adsorbate_debye": 0.21, "work_function_clean_and_covered_eV": [4.94, 3.86], "d_band_centre_of_the_clean_site_from_the_fermi_level_eV": {"Cu": -2.6}, "other_relaxed_structures": [{"binding": "1 of its N is bonded to 1 Cu of the surface; its Al is bonded to 2 Cu of the surface.", "closest_bonds": ["adsorbate N (which had bonds to 2 C and 1 Al) to surface Cu, 2.09 Å", "adsorbate Al (which had bonds to 3 N) to surface Cu, 2.70 Å"], "energy_from_the_same_zero_eV": -1.99}], "structure": {"about": "In Å, from the slab's nearest atom, with z along the outward normal.", "cell_ang": [[13.081, 0.0, 0.0], [-6.541, 11.329, 0.0], [0.0, 0.0, 30.0]], "adsorbate": ["Al 0.60 3.44 2.35", "C 4.73 4.69 3.05", "C 3.21 4.74 3.08", "N 2.50 3.60 2.45", "C 3.10 2.31 2.88", "C 3.13 2.09 4.38", "H 5.10 4.55 2.03", "H 5.15 3.89 3.65", "H 5.13 5.64 3.41", "H 2.90 5.65 2.57", "H 2.89 4.83 4.13", "H 4.11 2.21 2.46", "H 2.51 1.50 2.41", "H 3.78 2.81 4.89", "H 2.13 2.16 4.81", "H 3.52 1.09 4.59", "C 0.38 -0.32 3.88", "C -0.31 0.74 3.01", "N -0.09 2.12 3.39", "C -0.53 2.41 4.75", "C -2.00 2.08 5.04", "H 0.01 -0.32 4.90", "H 1.46 -0.17 3.90", "H 0.18 -1.31 3.45", "H -1.38 0.50 2.94", "H 0.08 0.61 1.99", "H 0.09 1.87 5.48", "H -0.34 3.47 4.96", "H -2.17 1.00 5.04", "H -2.66 2.52 4.29", "H -2.28 2.46 6.03", "C -2.59 6.16 2.97", "C -1.71 4.93 2.97", "N -0.31 5.11 2.49", "C 0.29 6.33 3.05", "C 0.44 6.32 4.56", "H -2.54 6.71 2.01", "H -2.33 6.88 3.75", "H -3.63 5.87 3.10", "H -2.17 4.14 2.37", "H -1.69 4.55 4.00", "H -0.31 7.20 2.74", "H 1.26 6.48 2.58", "H -0.53 6.30 5.07", "H 0.97 7.22 4.89", "H 1.01 5.45 4.90"], "nearest_atoms_of_the_slab": ["Cu 0.00 0.00 0.00", "Cu -2.21 6.32 -0.02", "Cu 2.25 3.75 0.30", "Cu -0.06 5.06 0.32", "Cu 4.38 5.05 -0.02", "Cu -2.21 3.75 0.00", "Cu 2.18 1.23 -0.01", "Cu 4.40 2.49 -0.02", "Cu 0.01 2.54 0.01", "Cu 6.56 3.77 0.00", "Cu 2.20 6.33 0.02", "Cu 0.01 7.58 0.00", "Cu -4.38 7.57 0.00", "Cu -2.18 8.83 0.01", "Cu 6.55 6.30 0.01", "Cu -2.19 1.26 0.01", "Cu -4.38 5.03 0.00", "Cu 4.37 -0.01 0.01", "Cu 2.18 -1.27 0.02", "Cu -2.18 -1.26 0.02", "Cu 4.37 7.57 0.02", "Cu 6.55 1.25 0.02", "Cu 2.19 8.82 0.03", "Cu -4.37 2.51 0.03", "Cu 0.00 -2.51 0.02"]}}, "as_the_other_functionals_relaxed_it": {"rev-vdW-DF2": {"lattice_longer_by_percent": 1.3, "bond_from_its_Al_to_Cu_ang": 2.62}, "vdW-DF2": {"lattice_longer_by_percent": 5.4, "binding": "1 of its N is bonded to 1 Cu of the surface.", "bond_from_its_N_to_Cu_ang": 2.42}}, "orbital_levels_from_the_vacuum_eV": {"about": "An empty level within 1.2 eV of the vacuum is left out.", "r²SCAN+rVV10": {"free_adsorbate": {"highest_filled": -4.72}}}, "runs_below": "They are those on the slab with its adsorbate, and any that ran out of memory. The references' had like inputs, and are left out with their warnings. The first steps were stopped after six on purpose, which the DFT code can call a failure.", "run_times": ["relaxations with a learned potential, and not DFT (154 atoms): 57 s on one shared H100.", "search for poses with the learned potential PET-MAD-S 1.6.0 and D3 (154 atoms): 2,018 s on 16 vCPUs (AMD EPYC).", "r²SCAN+rVV10 first steps from several poses in the DFT code, 3 runs (154 atoms): 1,573 to 3,579 s each on 8 vCPUs (AMD EPYC).", "r²SCAN+rVV10 relaxation, 3 runs (154 atoms): 270 to 2,755 s each on 8 vCPUs (AMD EPYC).", "r²SCAN+rVV10 single point, 2 runs (154 atoms): 563 to 1,446 s each on 16 vCPUs (AMD EPYC).", "rev-vdW-DF2 relaxation (154 atoms): 797 s on 8 vCPUs (AMD EPYC).", "rev-vdW-DF2 single point (154 atoms): 105 s on 32 vCPUs (AMD EPYC).", "run in the DFT code that needed more memory: 129 s on 8 vCPUs (AMD EPYC).", "vdW-DF2 relaxation (154 atoms): 1,003 s on 16 vCPUs (AMD EPYC).", "vdW-DF2 single point (154 atoms): 111 s on 32 vCPUs (AMD EPYC)."]}